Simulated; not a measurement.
{"formula": "Ag4TeSe", "space_group": "Amm2", "property": "relaxed structure and formation energy", "method": {"name": "r²SCAN", "program": "dft", "known_error": "On compounds other than oxides and halides in our tests, it missed measured formation enthalpies by 0.06 eV per atom and volumes by 1.6% on average. Its competing phases and elements may have used any of our builds. Put on one zero, their energies agreed within 0.13 meV per atom in nine of ten, but about one magnetic run in fifty ended in another state."}, "notes": ["A learned potential took the relaxation's first steps, and DFT finished it. No distortion of lower symmetry was looked for, except any that an order of spins or orbitals brings, so the crystal may be unstable against one.", "The values with spin–orbit coupling rest on a further run, with no atom moved. All the others leave it out.", "The hull is built from a list of measured and predicted phases of these elements, in the same method. Most of those were relaxed by a learned potential and then loosely by DFT, which in a few left the potential's cell as it was.", "In our tests the cohesive energies of 22 transition metals missed by 0.4 eV per atom on average, and a compound carries its elements' errors in proportion.", "The formation energy is relative to fcc Ag, trigonal Te and trigonal Se.", "Our list of phases has no other structure of this formula, so none was compared.", "r²SCAN puts Cu's and Ag's filled d levels too high, so such a compound's gap is typically 0.6 to 1.1 eV too narrow, and can close."], "caution": "Some of these results are doubtful; see the notes after them.", "structure": {"cell": {"a": 6.393, "b": 7.078, "c": 6.038}, "sites": [["Ag", "8f", 0.2612, 0.203, 0], ["Te", "2a", 0, 0, 0.3093], ["Se", "2b", 0.5, 0, 0.7032]], "relaxed_in": "r²SCAN", "before_relaxation": {"source": "a calculated one from the Alexandria database", "space_group": "Amm2", "cell": {"a": 6.319, "b": 7.167, "c": 6.165}, "sites": [["Ag", "8f", 0.2578, 0.2033, 0], ["Te", "2a", 0, 0, 0.3125], ["Se", "2b", 0.5, 0, 0.7064]]}}, "values": {"formation_energy_eV_per_atom": -0.088, "energy_above_hull_meV_per_atom": 30, "cohesive_energy_eV_per_atom": 2.8, "band_gap_eV": 0.0, "states_at_fermi_level_per_eV_per_atom": 0.012, "unenhanced_sommerfeld_coefficient_mJ_per_K2_per_mol_of_atoms": 0.03, "density_g_per_cm3": 7.75, "volume_Å3_per_atom": 22.77, "magnetic_order": "none", "formation_energy_with_spin_orbit_eV_per_atom": -0.083, "band_gap_with_spin_orbit_eV": 0.0, "states_at_fermi_level_with_spin_orbit_per_eV_per_atom": 0.008, "dimensions_of_bonding": 3, "is_polar": true, "nearest_neighbours_Å": {"Ag–Se": 2.76, "Ag–Te": 2.89}, "neighbours": {"Ag": "2 Se at 2.76 and 2.87 Å, 5 Ag at 2.87 to 3.34 Å and 2 Te at 2.89 and 2.92 Å", "Te": "8 Ag (4 at 2.89 and 4 at 2.92 Å) [distorted TeAg₈ cube]", "Se": "8 Ag (4 at 2.76 and 4 at 2.87 Å) [distorted SeAg₈ cube]"}, "lowest_mixture_of_other_formulas": [{"formula": "Ag2Se", "space_group": "P2_12_12_1", "share_of_atoms": 0.5, "formation_energy_eV_per_atom": -0.132, "structure_is_from": "the Materials Project"}, {"formula": "Ag2Te", "space_group": "P2_1/c", "share_of_atoms": 0.5, "formation_energy_eV_per_atom": -0.103, "structure_is_from": "our own calculations"}], "energy_above_that_mixture_meV_per_atom": 30}, "notes_on_the_results": {"notes": ["The states at the Fermi level are averaged over about 0.1 eV. The mesh of k-points doesn't resolve so few, so they and the Sommerfeld coefficient are only rough.", "Through its 2 Te and 2 Se, Ag shares edges with 6 Ag, and corners with 16 Ag (Ag–Se/Te–Ag 99 to 162°).", "The relaxed crystal is itself among the listed phases, one from Alexandria.", "No lower state came from starting with parallel spins.", "It has no gap, as the valence and conduction bands overlap, by at least 0.03 eV.", "With spin–orbit coupling it has no gap, as the valence and conduction bands touch. Without it there is none, as they overlap by at least 0.03 eV."]}, "run_times": {"relaxation_and_ground_state": ["The learned potential PET-MAD, first guess at the structure, which DFT may not use (6 atoms): 12 s on 4 vCPUs (AMD EPYC).", "r²SCAN single point, 5 runs (6 atoms): from 11 s (256 k-points, light settings) to 29 s (640 k-points) on 4 vCPUs (AMD EPYC), summing to 96 s.", "r²SCAN relaxation, 2 runs (6 atoms): 21 s (288 k-points, 2 steps) and 24 s (144 k-points, 6 steps) on 4 vCPUs (AMD EPYC).", "r²SCAN single point with band energies, 2 runs (6 atoms, 360 k-points): 13 s (bands at 272 k-points) and 24 s (bands at 882 k-points) on 16 vCPUs (AMD EPYC).", "r²SCAN single point with band energies (6 atoms, 360 k-points, bands at 11 k-points): 26 s on 4 vCPUs (AMD EPYC).", "r²SCAN single point with density of states (6 atoms, 180 k-points, 1,440-point k-mesh for the density of states): 39 s on 4 vCPUs (AMD EPYC).", "r²SCAN+SOC single point with density of states (6 atoms, 180 k-points, 1,440-point k-mesh for the density of states): 77 s on 16 vCPUs (AMD EPYC).", "r²SCAN+SOC single point with band energies, 2 runs (6 atoms, 180 k-points): 16 s (bands at 13 k-points) and 37 s (with a search for the band edges over many further k-points) on 16 vCPUs (AMD EPYC).", "Together these used 59 vCPU-minutes."]}}